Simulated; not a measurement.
{"material": "amorphous SiO₂/largely crystalline HfO₂ with an oxide layer of 50% Ba and 50% Mg, at 10.9×10¹⁴ cations/cm²", "family": "thinner and thicker dipole layers between amorphous silica and largely crystalline hafnia", "design": {"dopant": "Ba", "codopant": "Mg", "share": 50, "cations": 12}, "added_cations_1e14_per_cm2": {"Ba": 5.44, "Mg": 5.44}, "method": "Learned potentials made this structure. NEP89 quenched the two films, and PET-MAD relaxed them, and then, with every mass set to 25 u, melted the middle of the stack at 5000 K, held it at 3200 K for 4.5 ps, cooled it to 1400 K in 9 ps and then to 100 K, and relaxed it. r²SCAN at 500 eV (PAW, Γ point, dipole correction) then relaxed it for up to 12 steps, towards 0.12 eV/Å. Atoms tagged 0 stayed where the potentials put them, and those tagged 2 moved as one body. The undoped stacks' and crystalline oxides' values were calculated beforehand in the DFT code, with the same PAW files. A threshold shift is the vacuum step of a blank, which is the same stack with a layer of HfO₂, less this stack's. The blank's layer has as many cations as this one. What HSE06 adds to the blank is taken from a blank with eight. No cell was tested for whether bonds still join the silica to the hafnia.", "check_against_measurements": "At this dose the method failed its check. With La, Al and Y, mean shifts from the blank were 0.37 V off, where predicting no shift gives 0.29, though the three came out in the measured order. From the stack with no layer, which wasn't the check's zero, they were 0.20 V off. The measured values were interpolated or scaled from other doses, and the other elements and quantities are unchecked at this one. No measured shift was compared for Ba. Measured with Mg alone, in other stacks: −0.2 V (Ritzenthaler et al., ICICDT 2015) and −0.5 V (Sato et al., VLSI Symposium 2008), both at unknown doses.", "limits": "There is no silicon channel, gate metal or fixed charge, and the layer was put at the interface by hand. The potentials have no explicit long-range electrostatics. PET-MAD's energies favour large dipoles more than r²SCAN's do, so it probably exaggerates differences between layers. The slab's free faces can set its gap. The melt's height is fixed by an assumed volume for each oxide, which the added thickness mostly repeats.", "note": "This is one small glass. Its step scatters from glass to glass by 0.6 to 1.2 V, depending on the layer, so only the mean of many is a prediction. A state's shares are as the DFT code divides it among the atoms, and another division would give other shares.", "zero_of_the_shifts": "The blank only adds HfO₂ to HfO₂, which should shift nothing, yet its vacuum step lies 0.41 ± 0.05 V from that of the stack with no layer, for an unknown cause. So the zero of these shifts is unsure by about that much, and those from the blank were mostly more negative than the measured ones.", "threshold_shift_of_all_cells_V": {"mean": -1.386, "standard_error": 0.094, "cells": 127, "mean_from_the_stack_with_no_layer": -0.976}, "r2SCAN": {"vacuum_step_hafnia_less_silica_eV": -0.195, "slab_gap_eV": 3.519, "highest_filled_state_shares": {"Si": 0.0, "O": 0.91, "Hf": 0.01, "Mg": 0.04, "Ba": 0.04}, "lowest_empty_state_shares": {"Si": 0.07, "O": 0.55, "Hf": 0.09, "Mg": 0.04, "Ba": 0.25}, "threshold_shift_V": -1.258, "largest_force_left_eV_per_angstrom": 0.094, "dopants": {"Ba": {"effective_coordination_number": 5.16, "oxygen_bond_angstrom": 2.697, "share_of_its_oxygens_on_Si": 0.62, "share_of_its_oxygens_on_Hf": 0.35}, "Mg": {"effective_coordination_number": 4.45, "oxygen_bond_angstrom": 2.033, "share_of_its_oxygens_on_Si": 0.35, "share_of_its_oxygens_on_Hf": 0.61}}, "Si_O_Si_bridges": 42, "oxygens_on_one_Si": 12, "O_O_bonds": 0}, "structure_from_the_learned_potentials": {"cell_angstrom": [10.5, 10.5, 30.0], "elements": "Si O Si O O O O O O Si O O Si O O O Si O O O Si O O O Si O O O O O Si O Si Si Si Si Si Si O O O O O Si Si O O O Si O O Si O Si Si O O Si O Si O O O O Si O O O O O Si O O O O Hf O O O O Hf O O Hf O Hf Hf O O O O O Hf O Hf O Hf O Hf Hf Hf O Hf O Hf O Hf O Hf O O Hf O O Hf O Hf O O O O O O Hf Hf Hf Hf O O O O Hf O O O O O O O O O Hf O O Mg O Ba Ba O Mg Mg O O Ba O Mg O O O Ba O Mg O Mg Ba O Ba O", "tags": "110101100111101110000000111110101111000111001001001010011001101110010001122221121222121211112112111212122211222112112211121112211222222211112212111111111111111111111111", "positions_angstrom": [[3.74, 6.679, 15.872], [4.389, 6.335, 17.34], [9.562, 9.841, 6.472], [10.17, 8.252, 12.412], [8.583, 8.67, 5.864], [0.134, 3.032, 12.1], [2.071, 4.66, 11.746], [3.155, 3.699, 8.027], [9.185, 4.072, 5.768], [2.655, 6.024, 11.144], [3.908, 0.52, 9.185], [2.482, 2.039, 12.252], [7.962, 7.314, 9.435], [2.905, 9.26, 7.76], [3.476, 8.827, 10.446], [6.561, 4.302, 10.459], [2.796, 9.837, 9.319], [1.441, 1.63, 7.463], [7.373, 2.01, 5.947], [2.531, 6.176, 7.477], [7.741, 3.559, 6.398], [5.068, 5.57, 7.757], [2.299, 7.861, 5.537], [6.284, 1.317, 8.218], [6.575, 9.102, 11.328], [1.396, 2.9, 9.806], [9.854, 5.706, 11.49], [6.527, 2.352, 12.646], [5.155, 2.267, 10.465], [8.574, 0.166, 7.489], [5.822, 3.309, 11.565], [7.752, 3.458, 8.054], [3.755, 8.513, 12.014], [7.806, 4.259, 9.47], [9.446, 4.171, 11.876], [1.661, 3.115, 11.446], [7.122, 0.737, 6.962], [2.515, 6.272, 5.86], [0.587, 4.054, 7.483], [6.895, 7.68, 10.591], [7.916, 9.511, 12.138], [3.511, 5.665, 9.84], [2.121, 0.061, 5.559], [1.067, 1.28, 5.894], [8.844, 8.755, 13.324], [4.037, 5.784, 5.383], [10.129, 0.573, 5.56], [1.341, 10.253, 9.808], [3.575, 5.255, 8.312], [0.416, 9.106, 6.984], [8.57, 4.246, 13.173], [7.108, 8.424, 6.563], [9.265, 9.964, 14.292], [5.492, 5.781, 6.197], [1.964, 9.177, 6.434], [9.44, 7.848, 9.939], [2.885, 9.212, 13.146], [1.657, 3.068, 8.199], [7.347, 8.009, 8.123], [5.387, 0.98, 9.557], [8.169, 5.773, 9.072], [6.373, 9.893, 6.404], [2.407, 7.56, 16.036], [1.414, 7.033, 10.796], [10.352, 7.204, 11.173], [0.985, 2.749, 5.185], [1.237, 5.369, 5.312], [6.308, 10.309, 10.273], [6.233, 7.219, 5.931], [6.572, 4.59, 5.871], [0.334, 4.105, 5.882], [5.907, 0.744, 15.875], [9.41, 6.671, 18.994], [2.371, 8.192, 22.995], [0.608, 3.258, 24.81], [4.12, 7.078, 23.281], [5.865, 5.672, 22.796], [0.704, 1.222, 20.931], [4.103, 1.638, 21.136], [7.624, 0.451, 24.746], [5.881, 0.37, 20.69], [4.116, 3.262, 24.808], [0.614, 0.449, 24.752], [4.113, 1.827, 23.283], [4.33, 2.951, 17.17], [0.62, 7.075, 23.288], [9.318, 5.364, 20.691], [7.612, 3.261, 24.806], [7.708, 6.775, 21.214], [9.739, 5.092, 15.879], [5.734, 4.351, 19.0], [7.418, 9.719, 20.277], [9.362, 4.411, 24.383], [0.543, 4.342, 21.082], [5.84, 5.646, 20.649], [2.358, 0.415, 22.798], [9.195, 0.342, 20.59], [7.584, 1.634, 21.167], [5.898, 4.827, 16.883], [2.362, 4.41, 24.383], [2.598, 0.278, 20.54], [5.864, 2.943, 22.988], [0.616, 7.794, 19.436], [4.112, 5.702, 24.749], [0.61, 1.825, 23.281], [4.126, 8.51, 24.81], [4.358, 0.756, 17.07], [3.075, 1.17, 18.824], [5.865, 4.412, 24.377], [7.619, 8.511, 24.807], [5.87, 8.195, 22.986], [4.038, 7.947, 19.114], [7.555, 4.316, 20.729], [9.363, 5.671, 22.802], [2.345, 5.273, 20.694], [6.312, 4.764, 14.907], [9.373, 9.663, 24.379], [9.373, 8.193, 22.994], [2.129, 9.108, 19.514], [0.582, 6.924, 21.162], [3.998, 6.825, 21.061], [0.624, 8.508, 24.815], [4.123, 4.324, 20.868], [4.11, 2.971, 19.282], [7.617, 2.934, 19.201], [7.615, 1.827, 23.277], [5.872, 9.66, 24.378], [4.371, 9.562, 20.485], [9.792, 9.241, 19.591], [5.867, 0.418, 22.796], [7.611, 5.703, 24.755], [7.62, 7.078, 23.282], [4.116, 0.451, 24.751], [2.361, 2.939, 22.998], [9.368, 0.418, 22.791], [2.356, 5.667, 22.8], [5.927, 7.259, 19.389], [3.04, 0.401, 15.611], [2.237, 6.533, 19.029], [4.565, 9.302, 17.673], [0.614, 5.7, 24.76], [2.371, 9.66, 24.383], [9.195, 1.608, 19.102], [9.362, 2.945, 22.989], [7.846, 7.945, 19.682], [4.758, 7.551, 14.91], [7.871, 2.236, 14.837], [1.136, 0.375, 13.691], [3.572, 5.24, 15.106], [3.344, 9.038, 15.066], [8.281, 5.591, 14.626], [7.461, 3.508, 17.271], [2.201, 3.732, 19.202], [6.824, 8.667, 16.123], [8.113, 7.508, 14.018], [8.801, 5.26, 17.526], [7.224, 6.268, 17.019], [3.626, 6.848, 12.183], [5.872, 1.608, 19.074], [9.649, 0.642, 10.081], [9.443, 4.103, 19.021], [4.956, 5.735, 13.656], [8.943, 3.538, 10.401], [0.401, 2.874, 19.721], [4.275, 2.596, 14.202], [5.327, 8.859, 12.306], [1.481, 4.857, 16.776], [4.812, 4.293, 12.337]]}, "structure_after_r2SCAN": {"cell_angstrom": [10.5, 10.5, 30.0], "elements": "Si O Si O O O O O O Si O O Si O O O Si O O O Si O O O Si O O O O O Si O Si Si Si Si Si Si O O O O O Si Si O O O Si O O Si O Si Si O O Si O Si O O O O Si O O O O O Si O O O O Hf O O O O Hf O O Hf O Hf Hf O O O O O Hf O Hf O Hf O Hf Hf Hf O Hf O Hf O Hf O Hf O O Hf O O Hf O Hf O O O O O O Hf Hf Hf Hf O O O O Hf O O O O O O O O O Hf O O Mg O Ba Ba O Mg Mg O O Ba O Mg O O O Ba O Mg O Mg Ba O Ba O", "tags": "110101100111101110000000111110101111000111001001001010011001101110010001122221121222121211112112111212122211222112112211121112211222222211112212111111111111111111111111", "positions_angstrom": [[3.689, 6.615, 15.667], [4.397, 6.24, 17.102], [9.562, 9.841, 6.472], [10.202, 8.302, 12.362], [8.583, 8.67, 5.864], [0.092, 3.094, 12.1], [2.039, 4.684, 11.718], [3.155, 3.699, 8.027], [9.185, 4.072, 5.768], [2.646, 6.037, 11.12], [3.875, 0.533, 9.147], [2.416, 2.027, 12.189], [7.982, 7.327, 9.425], [2.905, 9.26, 7.76], [3.496, 8.844, 10.432], [6.552, 4.355, 10.374], [2.786, 9.837, 9.317], [1.441, 1.63, 7.463], [7.373, 2.01, 5.947], [2.531, 6.176, 7.477], [7.741, 3.559, 6.398], [5.068, 5.57, 7.757], [2.299, 7.861, 5.537], [6.284, 1.317, 8.218], [6.582, 9.12, 11.289], [1.348, 2.914, 9.792], [9.86, 5.757, 11.453], [6.543, 2.338, 12.443], [5.103, 2.32, 10.336], [8.574, 0.166, 7.489], [5.8, 3.332, 11.429], [7.752, 3.458, 8.054], [3.781, 8.518, 11.999], [7.823, 4.297, 9.434], [9.415, 4.233, 11.828], [1.612, 3.144, 11.431], [7.122, 0.737, 6.962], [2.515, 6.272, 5.86], [0.587, 4.054, 7.483], [6.909, 7.685, 10.577], [7.947, 9.558, 12.046], [3.511, 5.675, 9.828], [2.121, 0.061, 5.559], [1.067, 1.28, 5.894], [8.846, 8.771, 13.238], [4.037, 5.784, 5.383], [10.129, 0.573, 5.56], [1.327, 10.238, 9.799], [3.575, 5.255, 8.312], [0.416, 9.106, 6.984], [8.441, 4.309, 13.038], [7.108, 8.424, 6.563], [9.232, 9.955, 14.245], [5.492, 5.781, 6.197], [1.964, 9.177, 6.434], [9.457, 7.878, 9.897], [2.91, 9.208, 13.128], [1.657, 3.068, 8.199], [7.347, 8.009, 8.123], [5.354, 0.984, 9.522], [8.205, 5.799, 9.021], [6.373, 9.893, 6.404], [2.384, 7.522, 15.917], [1.429, 7.061, 10.744], [10.374, 7.244, 11.128], [0.985, 2.749, 5.185], [1.237, 5.369, 5.312], [6.266, 10.315, 10.241], [6.233, 7.219, 5.931], [6.572, 4.59, 5.871], [0.334, 4.105, 5.882], [5.893, 0.679, 15.593], [9.408, 6.574, 18.646], [2.382, 8.12, 22.658], [0.619, 3.186, 24.473], [4.13, 7.006, 22.944], [5.876, 5.6, 22.459], [0.706, 1.147, 20.606], [4.12, 1.56, 20.807], [7.635, 0.379, 24.41], [5.888, 0.281, 20.365], [4.126, 3.19, 24.471], [0.625, 0.377, 24.415], [4.124, 1.755, 22.946], [4.353, 2.933, 16.902], [0.63, 7.003, 22.951], [9.337, 5.288, 20.374], [7.622, 3.189, 24.469], [7.724, 6.709, 20.877], [9.746, 4.891, 15.602], [5.762, 4.259, 18.739], [7.427, 9.655, 19.915], [9.373, 4.339, 24.046], [0.549, 4.254, 20.776], [5.863, 5.594, 20.327], [2.369, 0.343, 22.461], [9.212, 0.26, 20.262], [7.585, 1.566, 20.817], [5.87, 4.708, 16.623], [2.372, 4.338, 24.046], [2.6, 0.181, 20.213], [5.874, 2.871, 22.651], [0.627, 7.691, 19.066], [4.123, 5.63, 24.412], [0.62, 1.753, 22.944], [4.137, 8.438, 24.473], [4.403, 0.739, 16.855], [3.044, 1.12, 18.536], [5.876, 4.34, 24.04], [7.63, 8.439, 24.47], [5.881, 8.123, 22.649], [4.026, 7.847, 18.781], [7.576, 4.248, 20.437], [9.374, 5.599, 22.465], [2.339, 5.2, 20.382], [6.171, 4.563, 14.664], [9.384, 9.591, 24.042], [9.384, 8.121, 22.657], [2.128, 9.013, 19.194], [0.594, 6.84, 20.808], [4.018, 6.771, 20.711], [0.635, 8.436, 24.478], [4.13, 4.271, 20.58], [4.114, 2.912, 19.03], [7.629, 2.843, 18.931], [7.626, 1.755, 22.94], [5.883, 9.588, 24.041], [4.386, 9.491, 20.119], [9.817, 9.13, 19.341], [5.878, 0.346, 22.459], [7.622, 5.631, 24.418], [7.63, 7.006, 22.945], [4.127, 0.379, 24.414], [2.372, 2.867, 22.661], [9.379, 0.346, 22.454], [2.367, 5.595, 22.463], [5.959, 7.194, 19.03], [3.007, 0.445, 15.457], [2.243, 6.432, 18.715], [4.504, 9.225, 17.297], [0.624, 5.628, 24.423], [2.382, 9.588, 24.046], [9.186, 1.487, 18.752], [9.373, 2.873, 22.652], [7.881, 7.878, 19.364], [4.729, 7.48, 14.737], [7.902, 2.202, 14.622], [1.116, 0.314, 13.625], [3.462, 5.21, 14.876], [3.384, 9.04, 15.07], [8.181, 5.591, 14.552], [7.448, 3.412, 17.0], [2.214, 3.654, 18.913], [6.811, 8.62, 15.944], [8.089, 7.508, 13.854], [8.812, 5.136, 17.233], [7.284, 6.126, 16.529], [3.634, 6.855, 12.137], [5.845, 1.491, 18.722], [9.654, 0.712, 10.071], [9.448, 3.987, 18.735], [4.896, 5.677, 13.494], [8.961, 3.582, 10.35], [0.427, 2.786, 19.418], [4.302, 2.492, 14.016], [5.352, 8.872, 12.287], [1.476, 4.696, 16.495], [4.746, 4.269, 12.177]]}, "run_times": ["melt and quench of 2 cells with the learned potential PET-MAD, 64 runs (168 atoms): 2,081 to 5,093 s each on 4 vCPUs (AMD EPYC, Intel Xeon).", "r²SCAN relaxation, 127 runs (168 atoms): 87 to 958 s each on 16 vCPUs (AMD EPYC, Intel Xeon).", "HSE06 single point, 4 runs (168 atoms): 447 to 773 s each on 16 vCPUs (AMD EPYC, Intel Xeon)."]}